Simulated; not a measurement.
{"material": "A free film of anatase (I4₁/amd) TiO2 with (100) faces, 8 layers of cations thick, in a 2×1 cell, at its crystal's own lattice, with 7 × (HF taken up) on each face of the cell", "series": ["A free film of anatase (I4₁/amd) TiO2 with (100) faces, 8 layers of cations thick, in a 2×1 cell, at its crystal's own lattice, with both faces ended alike. What changes is the ending.", "A free film of anatase (I4₁/amd) TiO2 with (100) faces, 8 layers of cations thick, in a 2×1 cell, at its crystal's own lattice, with n × (HF taken up) on each face of the cell. What changes is the number n."], "method": "Plane-wave PAW DFT in VASP 6.6.1, with static nuclei and a 600 eV cutoff, on a neutral periodic film of Ti32O64F14H14 with 14 Å of vacuum and a dipole correction. It was cut from the crystal's r²SCAN+rVV10 structure (indexed on a cell of 3.775, 3.775 and 9.530 Å at 90.0°, 90.0° and 90.0°), with a face of 7.549 × 9.530 Å at 90.0°. Energies are on a 2×1 k-mesh that is shifted off Γ. Levels are on a 2×2 one with Γ, which can miss a band's edge, and so are HSE06's energies, as differences from r²SCAN+rVV10's. One-shot HSE06 is HSE06's energy and levels on r²SCAN+rVV10's orbitals, without self-consistency. There is no vibrational energy, substrate or electrode. The learned potential PET-MAD, with an electrostatic term of ours, relaxed 848 arrangements of a face on 1 cut of the crystal, with the inside held, and then 48 whole films. With its steps, r²SCAN+rVV10 relaxed 6 structures, and this is the lowest that keeps the phase. The others ended +0.06, +0.07, +0.11, +0.14 and +0.17 eV from it. No larger cell was searched, and no other phase unless the film fell into it. Its cations were cut only as they can be in the face's smallest cell. Every atom was free, with no symmetry. The other functionals' values are single points on that structure and on its crystal's. By our own marks, a film keeps its phase if at most a twentieth of its middle layers' bonds break, as few are new, and as vectors they lie within 0.35 Å of the crystal's on average. A bond that moves by over 1.2 Å counts as broken.", "known_errors": ["We have no measured energy for this sort of ending.", "The crystals' ionisation energies in HSE06, one-shot or self-consistent, against 9 from photoemission on oxides and GaN: 7% off on average (our mark is 10%), and 3 are too large in size; the changes between them are 71% off (mark 50%), and 24 of 27 go the right way. This missed our marks.", "A search with twice the effort, from another seed, found a lower form, by over 0.02 J/m², in 3 of 34 films with an ending or moved ions that keep their phase. The largest gain was 0.09 J/m², or 8% of their mean surface energy.", "The records give the forms so found, but a film with no such start may have missed as much.", "With hydrogen on the faces, the levels depend on which of several nearly tied arrangements is lowest. In 33 of our first 94 watered films with several forms, those within 0.1 eV of each other differed by over 0.5 eV in the vacuum's step, and by up to 1.9 eV, or 30% of an ionisation energy.", "In PBEsol, Quantum ESPRESSO's energies for each area differ from VASP's by 1.1% on average, in 82 of our bare films.", "On average over the 83 of our bare TiO2 films that had both, one-shot HSE06 differs from self-consistent HSE06 by 1.2% in the energy for each area, -0.04 eV (-0.4%) in the ionisation energy and +0.40 eV (+10.1%) in the gap.", "All these functionals put the anatase, brookite and α-PbO₂-type crystals under rutile, but calorimetry has the first two 27 and 7 meV per cation over it (Ranade et al., 2002), so comparisons of TiO2's phases are biased against rutile."], "doubts": ["Some of these results are doubtful; see the notes after them."], "thickness_at_the_crystal's_density_nm": 1.51, "r²SCAN+rVV10_phase": "Of the 120 bonds that its middle has as cut, it has broken 0, and it has made 0 new. As vectors they lie 0.05 Å from the crystal's. The coordination there is 5.9. So it keeps its phase.", "energies": {"about": "The film's energy over that of its crystal and the gases, for the area of its two faces, so it's their mean. The cell takes up 14 HF, as free molecules at 0 K.", "surface_energy_J_per_m2": {"r²SCAN+rVV10": -0.929, "r²SCAN": -0.982, "PBEsol": -1.013, "LDA": -1.262, "one-shot HSE06": -0.876}, "the_compound's_usual_phase": "rutile (P4₂/mnm)", "the_film's_energy_over_that_phase's_crystal_and_the_gases_meV_per_cation": {"r²SCAN+rVV10": -265.0, "r²SCAN": -318.0, "PBEsol": -347.8, "LDA": -390.1, "one-shot HSE06": -336.3}, "its_own_crystal's_part_of_that_meV_per_cation": {"r²SCAN+rVV10": -4.3, "r²SCAN": -42.5, "PBEsol": -63.4, "LDA": -35.8, "one-shot HSE06": -90.5}, "coverage": "9.73 × (HF taken up) per nm²", "energy_of_the_change_from_the_bare_film_eV": {"for": "each (HF taken up)", "r²SCAN+rVV10": -1.218, "r²SCAN": -1.132, "PBEsol": -1.094, "LDA": -1.391, "one-shot HSE06": -1.003, "methods_agree_on_the_sign": "yes"}}, "r²SCAN+rVV10_stress": {"about": "The film's stress beyond its crystal's, as the mean of its two faces. It's positive where a face would shrink, and x is along the cell's first axis.", "surface_stress_N_per_m": {"xx": 0.47, "yy": 0.66, "xy": -0.12}}, "levels_eV": {"the_top's_vacuum_over_the_bottom's": {"r²SCAN+rVV10": 0.0, "r²SCAN": 0.0, "PBEsol": 0.0, "LDA": 0.0}, "about_the_edges": "Against the vacuum beside each face. The film's own edges are its last filled and first empty levels, wherever in the film they lie. The crystal's edges are those of the bulk, placed by the mean potential at the middle layers' cations, so they leave out surface states and confinement.", "the_film's_own_edges": {"r²SCAN+rVV10": {"top": {"ionisation_energy": 8.47, "electron_affinity": 5.7}, "bottom": {"ionisation_energy": 8.47, "electron_affinity": 5.7}, "gap": 2.77}, "one-shot HSE06": {"top": {"ionisation_energy": 9.17, "electron_affinity": 4.89}, "bottom": {"ionisation_energy": 9.17, "electron_affinity": 4.89}, "gap": 4.28}}, "the_crystal's_edges": {"r²SCAN+rVV10": {"top": {"ionisation_energy": 8.47, "electron_affinity": 5.92}, "bottom": {"ionisation_energy": 8.47, "electron_affinity": 5.92}, "gap": 2.55}, "one-shot HSE06": {"top": {"ionisation_energy": 9.16, "electron_affinity": 5.11}, "bottom": {"ionisation_energy": 9.17, "electron_affinity": 5.11}, "gap": 4.06}}, "change_in_the_crystal's_ionisation_energy_from_the_bare_film_as_the_faces'_mean": {"r²SCAN+rVV10": 1.06, "one-shot HSE06": 1.07, "methods_agree_on_the_sign": "yes"}}, "r²SCAN+rVV10_structure": {"about": "Coordinations are Hoppe's effective ones, with their weighted bond lengths. An anion's charge is Bader's, with its hydrogens'. A face's anions are those down to 1.2 Å under its outer layer of cations.", "space_group_within_0.05_A": "P-1", "its_cut_leaves_two_like_faces": true, "the_crystal": {"coordination": 6.0, "bond_A": 1.945, "bader_charge_e": 2.36, "anions": ["8 O on 3 cations at 1.95 Å, -1.18 e"]}, "layers_of_cations_from_the_top": {"coordination": [5.6, 5.9, 5.9, 6.0, 6.0, 5.9, 5.9, 5.6], "bond_A": [1.919, 1.941, 1.945, 1.945, 1.944, 1.945, 1.941, 1.919], "bader_charge_e": [2.39, 2.36, 2.36, 2.36, 2.36, 2.36, 2.36, 2.39]}, "spacings_between_them_A": [1.919, 1.862, 1.915, 1.863, 1.915, 1.862, 1.919], "their_changes_from_the_crystal's_percent": [1.7, -1.4, 1.5, -1.3, 1.5, -1.4, 1.7], "each_face's_anions_and_any_foreign_ones_inside": {"top": ["1 F on 0 cations, -0.77 e", "3 F on 1 cation at 1.83 Å, -0.67 e", "2 F on 2 cations at 2.00 Å, -0.72 e", "1 FH on 0 cations, -0.02 e", "1 O on 2 cations at 1.82 Å, -1.02 e", "4 O on 3 cations at 1.95 Å, -1.17 e", "1 OH on 2 cations at 1.96 Å, -0.55 e", "1 OH2 on 1 cation at 2.07 Å, +0.10 e", "1 OH3 on 0 cations, +0.81 e"], "bottom": ["1 F on 0 cations, -0.77 e", "3 F on 1 cation at 1.83 Å, -0.67 e", "2 F on 2 cations at 2.00 Å, -0.72 e", "1 FH on 0 cations, -0.02 e", "1 O on 2 cations at 1.82 Å, -1.02 e", "4 O on 3 cations at 1.95 Å, -1.17 e", "1 OH on 2 cations at 1.96 Å, -0.55 e", "1 OH2 on 1 cation at 2.07 Å, +0.10 e", "1 OH3 on 0 cations, +0.81 e"]}, "cell_A": [[7.549, 0.0, 0.0], [0.0, 9.53, 0.0], [0.0, 0.0, 33.0]], "fractional_positions": {"F": "0.8373 0.9908 0.7874; 0.5711 0.0985 0.7626; 0.7558 0.5053 0.7581; 0.5189 0.7651 0.7569; 0.2484 0.4671 0.7556; 0.0026 0.9501 0.6998; 0.2527 0.2907 0.6992; 0.2451 0.4585 0.3007; 0.4952 0.7992 0.3001; 0.2488 0.2822 0.2443; 0.9784 0.9842 0.2430; 0.7415 0.2438 0.2418; 0.9264 0.6506 0.2373; 0.6596 0.7580 0.2126", "O": "0.5191 0.3289 0.7857; 0.9660 0.7628 0.7594; 0.2487 0.7052 0.7012; 0.4951 0.9551 0.7007; 0.4993 0.5372 0.7006; 0.7462 0.2980 0.7004; 0.9976 0.5419 0.6993; 0.7471 0.7121 0.6956; 0.7504 0.0403 0.6444; 0.4986 0.2075 0.6437; 0.9999 0.2078 0.6436; 0.2473 0.4560 0.6434; 0.4913 0.7946 0.6432; 0.7507 0.4596 0.6427; 0.2481 0.0418 0.6425; 0.0045 0.7924 0.6422; 0.4985 0.5419 0.5864; 0.7485 0.7086 0.5863; 0.7484 0.2918 0.5859; 0.5018 0.9593 0.5858; 0.2495 0.2906 0.5858; 0.9969 0.9597 0.5856; 0.9987 0.5421 0.5854; 0.2486 0.7070 0.5853; 0.4984 0.7918 0.5289; 0.2494 0.4572 0.5288; 0.7479 0.4578 0.5285; 0.9984 0.7926 0.5284; 0.4988 0.2079 0.5284; 0.2492 0.0417 0.5284; 0.9994 0.2081 0.5284; 0.7490 0.0418 0.5283; 0.7488 0.7075 0.4716; 0.4984 0.5412 0.4715; 0.9990 0.5414 0.4715; 0.2486 0.7076 0.4715; 0.4994 0.9566 0.4715; 0.7498 0.2915 0.4714; 0.2483 0.2921 0.4711; 0.9992 0.9574 0.4709; 0.2491 0.0423 0.4146; 0.4990 0.2072 0.4145; 0.5009 0.7896 0.4143; 0.2481 0.4586 0.4141; 0.9960 0.7900 0.4141; 0.7492 0.4576 0.4140; 0.7492 0.0407 0.4136; 0.9992 0.2074 0.4135; 0.4930 0.9568 0.3577; 0.2497 0.7074 0.3574; 0.7469 0.2897 0.3572; 0.0062 0.9546 0.3567; 0.2502 0.2932 0.3565; 0.4978 0.5414 0.3563; 0.9991 0.5417 0.3562; 0.7473 0.7089 0.3555; 0.7504 0.0371 0.3044; 0.4998 0.2074 0.3006; 0.7513 0.4512 0.2994; 0.9981 0.2121 0.2993; 0.0026 0.7941 0.2992; 0.2487 0.0441 0.2986; 0.5315 0.9863 0.2405; 0.9779 0.4203 0.2141", "H": "0.6162 0.3934 0.7780; 0.7274 0.0336 0.7774; 0.4078 0.3713 0.7758; 0.5419 0.2213 0.7737; 0.8960 0.6869 0.7708; 0.9159 0.8528 0.7699; 0.5176 0.0171 0.7248; 0.9800 0.7321 0.2751; 0.5815 0.8962 0.2300; 0.6018 0.0621 0.2291; 0.9552 0.5280 0.2261; 0.0891 0.3779 0.2240; 0.7698 0.7154 0.2225; 0.8809 0.3558 0.2218", "Ti": "0.5005 0.7508 0.7035; 0.2529 0.5048 0.7013; 0.7470 0.4872 0.7012; 0.9883 0.7409 0.6972; 0.7493 0.2527 0.6463; 0.5007 0.0001 0.6427; 0.2495 0.2488 0.6410; 0.9989 0.0009 0.6405; 0.4994 0.7502 0.5876; 0.2494 0.5012 0.5866; 0.7478 0.4968 0.5859; 0.9970 0.7476 0.5847; 0.7488 0.2520 0.5295; 0.5001 0.9999 0.5288; 0.2495 0.2491 0.5275; 0.9980 0.0013 0.5269; 0.4998 0.7480 0.4730; 0.2483 0.5002 0.4723; 0.9978 0.7494 0.4711; 0.7490 0.4973 0.4704; 0.5007 0.0017 0.4152; 0.7499 0.2525 0.4140; 0.2483 0.2480 0.4133; 0.9983 0.9991 0.4123; 0.4989 0.7483 0.3594; 0.2483 0.5004 0.3589; 0.9971 0.7491 0.3572; 0.7484 0.4965 0.3536; 0.5092 0.0084 0.3027; 0.7504 0.2621 0.2987; 0.2445 0.2445 0.2986; 0.9970 0.9985 0.2964"}}, "notes_on_the_results": {"doubts": ["Some of its molecules are on no cation, and can turn at little cost, so its levels and the vacuum's step are those of just one of many nearly tied arrangements."]}, "run_times": ["a crystal's r²SCAN+rVV10 relaxation in VASP, with steps from PET-MAD, 2 runs (6 atoms): 218 to 370 s each on 8 vCPUs (AMD EPYC, Intel Xeon).", "a search of the faces with the learned potential PET-MAD, 5 runs (48 to 124 atoms): 170 to 1,461 s each on 16 vCPUs (AMD EPYC, Intel Xeon).", "a film's r²SCAN+rVV10 relaxation in VASP, with steps from PET-MAD (48 atoms): 878 s on 16 vCPUs (AMD EPYC).", "a film's r²SCAN+rVV10 relaxation in VASP, with steps from PET-MAD, 14 runs (124 atoms): 1,428 to 14,218 s each on 32 vCPUs (AMD EPYC, Intel Xeon).", "relaxations with the learned potential PET-MAD (124 atoms): 52 s on 8 vCPUs (Intel Xeon).", "a film's single points in VASP, in r²SCAN+rVV10, r²SCAN, PBEsol and the LDA, with Bader's charges by critic2 (124 atoms): 5,230 s on 32 vCPUs (AMD EPYC).", "a film's one-shot HSE06 single point in VASP, after one in r²SCAN+rVV10 (124 atoms): 4,564 s on 32 vCPUs (AMD EPYC).", "a crystal's single points in VASP, in r²SCAN+rVV10, r²SCAN, PBEsol and the LDA, with Bader's charges by critic2, 4 runs (6 to 12 atoms): 139 to 361 s each on 8 vCPUs (AMD EPYC).", "a crystal's one-shot HSE06 single point in VASP, after one in r²SCAN+rVV10 (12 atoms): 344 s on 16 vCPUs (AMD EPYC).", "a crystal's one-shot HSE06 single point in VASP, after one in r²SCAN+rVV10, 3 runs (6 atoms): 133 to 351 s each on 8 vCPUs (AMD EPYC).", "a film's single points in VASP, in r²SCAN+rVV10, r²SCAN, PBEsol and the LDA, with Bader's charges by critic2 (48 atoms): 1,056 s on 16 vCPUs (AMD EPYC).", "a film's one-shot HSE06 single point in VASP, after one in r²SCAN+rVV10 (48 atoms): 1,343 s on 16 vCPUs (Intel Xeon).", "a molecule's r²SCAN+rVV10 relaxation in VASP, and its single points in the other functionals (2 atoms): 496 s on 16 vCPUs (AMD EPYC)."]}